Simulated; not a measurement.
{"step": "cyclo[C(CH2CH3)(SiCl2)CHCHCHCH]* → cyclo[C(CH2CH3)(SiCl)CHCHCHCH]* + Cl*", "face": "CsCl-type RuSi(110)", "about": "Part of a network of reactions for the thermal atomic layer deposition of RuSi on itself. The slab was cut from the crystal at rev-vdW-DF2's lattice (a = 2.931 Å), and is 6.3 Å thick, with its lowest 50% of atoms held and Ru and Si outermost. In rev-vdW-DF2 it had the lowest surface energy of 8 endings of 5 low-index faces that aren't polar, each in its smallest cell, at chemical potentials midway between those of the film's equilibria with its two neighbouring solids. In rev-vdW-DF2's tests of this slab with Cl, CO and an adatom, a finer k-mesh than the energies' moved an energy of adsorption by up to 0.03 eV (1.5%), a wider cell (where the site was the same) by 0.02 eV (1.1%), and more held layers by 0.04 eV (2.2%), where the percentages are of those energies' mean size. The film is taken to be this form of the crystal, though it may grow in another, or be amorphous.", "method": "Plane-wave PAW DFT in our DFT code. rev-vdW-DF2 made the structures and vibrations, from starts that learned potentials proposed, and r²SCAN+rVV10, optB88-vdW and RPBE are single points on those structures. optB88-vdW is close kin to rev-vdW-DF2, so their agreement shows little, and RPBE has no dispersion, so it binds large fragments too weakly. A star marks what is adsorbed. Each fragment is alone in its cell on a clean face, where a film that grows is crowded and rough. Energies are electronic, with no zero-point energy unless they say so. The slab is Ru56Si56, with its lowest 56 atoms held, in a cell of 1.70 nm² by 25 Å, with a dipole correction. Its k-mesh is 2×2 shifted for structures and 3×3 for energies, which are extrapolated from a Gaussian smearing of 0.2 eV. Each energy had a search for lower electronic states. rev-vdW-DF2's also tested for a magnet, and the other methods have spin only where it found one. Wavenumbers are with the slab held still, so by the reduced mass the stretch of a bond to one of its atoms is too low, by up to about half where that atom is much the lighter. Reactants and products are each at their lowest found, and apart, from runs that aren't among those timed here. Atoms count as bonded within 1.22 times the sum of their covalent radii plus 0.1 Å, and hollows of different stacking aren't told apart.", "search": "The learned potential PET-MAD began 18 scans and 40 guesses with the bonds half made, and refined the lowest, which it also tried at 24 other places. Another learned potential climbed from 32 copies of the lowest tops. DFT tried 2 of the lowest paths, and a lower one may exist. Moves between sites and conformers are taken to be faster than the step. One calculator jumped between all these structures, which is the likely cause of any warning on its trajectory's energy.", "known_errors": ["Against 15 barriers of small molecules on Ru, Rh, Ir and NiAl, derived from measurements (three are those of functionals that match molecular beams, one of them RPBE), the mean absolute error was 0.41 eV (46% of the mean size) in rev-vdW-DF2, 0.50 (55%) in r²SCAN+rVV10, 0.35 (39%) in optB88-vdW and 0.16 (18%) in RPBE. On average rev-vdW-DF2 put the 7 from the gas 0.56 eV (77%) too low, the 5 splittings on the surface 0.29 eV (31%) too low and the 3 recombinations 0.28 eV (22%) too high. In rev-vdW-DF2, 29 differences between them of over 0.2 eV (0.87 on average) were 58% off, and 86% had the right sign. So rev-vdW-DF2 missed our pass mark (0.2 eV and 25%, with differences under 50% off and 85% right in sign). RPBE met it. Trends between faces are barely tested. No measured case had a halogen, a precursor or a large ligand, or was on Mo or a silicide.", "A random 162 steps were searched again on PET-MAD alone, about three times as hard and from another seed. In rev-vdW-DF2 its top was over 0.1 eV lower (about 14% of a typical barrier) in 24, and that much higher in 11. Only 10 of the lower ones were converged saddles that lead to the products, and those were at most 0.5 eV lower.", "As a test of the program alone, VASP made r²SCAN+rVV10 single points on the same structures for 1099 steps of smaller fragments without spin. Its barriers differed from our DFT code's by a mean 0.004 eV (0.6% of their mean size), and by at most 0.03."], "outcome": "The top is a saddle that was converged on DFT's forces, with a negative curvature along its mode. DFT relaxations from its two sides gave the structures before and after it. Those could stop at 0.05 eV/Å, so either may be a shelf and no true minimum.", "top_above_the_reactants_eV": {"rev-vdW-DF2": 0.58, "r²SCAN+rVV10": 0.68, "optB88-vdW": 0.62, "RPBE": 0.64, "range": "0.10 eV, 16% of their mean size (0.10 eV without RPBE)"}, "reaction_energy_eV": {"rev-vdW-DF2": 0.31, "r²SCAN+rVV10": 0.35, "optB88-vdW": 0.38, "RPBE": 0.26, "range": "0.12 eV, 37% of their mean size (0.07 eV without RPBE)", "signs": "agree"}, "rates": {"about": "By transition-state theory, at kT/h over the highest in free energy of the top and the two sides, with no tunnelling, diffusion or count of equivalent paths. Where two fragments meet, a constant is per site, and is to be multiplied by both coverages. The adsorbate's atoms vibrate harmonically on a rigid slab, with imaginary modes and those under 50 cm⁻¹ raised to that, which understates the entropy of what is loosely bound.", "°C": [200, 300, 400], "forward": {"rev-vdW-DF2_zero_point_change_to_the_top_eV": -0.02, "rev-vdW-DF2_prefactor_over_the_top_at_300_°C_per_s": "3.1e+12", "log10_rate_constant_per_s": {"rev-vdW-DF2": [6.5, 7.6, 8.3], "r²SCAN+rVV10": [5.4, 6.6, 7.5], "optB88-vdW": [6.0, 7.2, 8.0], "RPBE": [5.8, 7.0, 7.9], "range": [1.1, 1.0, 0.8], "range_without_RPBE": [1.1, 1.0, 0.8]}}, "backward": {"rev-vdW-DF2_zero_point_change_to_the_top_eV": 0.0, "rev-vdW-DF2_prefactor_over_the_top_at_300_°C_per_s": "8.3e+11", "log10_rate_constant_per_s": {"rev-vdW-DF2": [9.0, 9.5, 9.9], "r²SCAN+rVV10": [8.3, 9.0, 9.4], "optB88-vdW": [9.3, 9.7, 10.0], "RPBE": [7.9, 8.6, 9.1], "range": [1.4, 1.1, 0.9], "range_without_RPBE": [1.0, 0.7, 0.6]}}}, "in_rev-vdW-DF2": {"apart": {"cyclo[C(CH2CH3)(SiCl2)CHCHCHCH]*": "Si to 1 Ru and 1 Si; Cl to 1 Ru; C to 1 Ru (×4)", "cyclo[C(CH2CH3)(SiCl)CHCHCHCH]*": "Si to 2 Ru and 1 Si; C to 1 Ru (×4)", "Cl*": "Cl to 2 Ru"}, "along_the_path": {"before": {"eV_against_the_top_on_the_structures_mesh": -0.57, "parting_Si9–Cl10_Å": 2.21, "bonded": "Si to 1 Ru and 1 Si; Cl to 1 Ru; C to 1 Ru (×4)"}, "top": {"eV_against_the_top_on_the_structures_mesh": 0.0, "parting_Si9–Cl10_Å": 2.83, "bonded": "Si to 2 Ru and 1 Si; Cl to 1 Ru; C to 1 Ru (×4)"}, "after": {"eV_against_the_top_on_the_structures_mesh": -0.06, "parting_Si9–Cl10_Å": 3.31, "bonded": "Si to 2 Ru and 1 Si; Cl to 2 Ru; C to 1 Ru (×4)"}}, "at_the_top": {"bonds_to_the_slab_Å": {"Si9–Ru(s)": [2.37, 2.55], "Si9–Si(s)": [2.61], "Cl10–Ru(s)": [2.48], "C12–Ru(s)": [2.35], "C14–Ru(s)": [2.25], "C16–Ru(s)": [2.26], "C18–Ru(s)": [2.35]}, "own_bonds_Å": {"C1–C5": 1.53, "C5–C8": 1.57, "C8–Si9": 1.99, "Si9–Cl11": 2.1, "C8–C12": 1.53, "C12–C14": 1.42, "C14–C16": 1.49, "C8–C18": 1.53, "C16–C18": 1.42}, "bader_charge_e": -0.37, "bader_charges_e": {"C1": 0.03, "C5": 0.05, "C8": -0.56, "Si9": 1.6, "Cl10": -0.51, "Cl11": -0.73, "C12": -0.12, "C14": -0.12, "C16": -0.12, "C18": -0.13}, "work_function_eV": {"clean": 5.13, "with_it": 4.73}, "d_band_centre_of_the_bonded_atoms_when_clean_eV": -1.32, "largest_move_of_a_slab_atom_Å": 0.24, "wavenumbers_cm-1": "66i 67 74 82 108 130 146 161 168 181 200 227 250 265 320 354 387 403 411 509 575 596 722 771 776 803 809 856 881 907 919 962 973 1009 1032 1050 1065 1121 1213 1284 1287 1298 1322 1361 1365 1421 1448 1452 2944 2953 2983 3014 3024 3067 3080 3089 3099", "structure_Å": "C1 0.00 0.00 4.97; H2 -1.08 0.09 4.77; H3 0.47 0.98 4.79; H4 0.12 -0.23 6.04; C5 0.65 -1.12 4.16; H6 0.20 -2.08 4.45; H7 1.72 -1.19 4.42; C8 0.56 -1.02 2.59; Si9 1.49 -2.61 1.84; Cl10 3.99 -1.35 2.28; Cl11 2.03 -3.88 3.42; C12 1.06 0.38 2.19; H13 2.04 0.70 2.56; C14 -0.05 1.26 2.11; H15 -0.04 2.28 2.48; C16 -1.29 0.44 2.11; H17 -2.24 0.84 2.48; C18 -0.92 -0.93 2.21; H19 -1.61 -1.68 2.60; Si(s) 0.76 -1.22 -0.24; Ru(s) 0.78 -3.73 -0.12; Ru(s) 3.23 -2.11 0.04; Ru(s) 0.79 1.23 0.02; Ru(s) -1.57 -0.37 0.02"}}, "notes": ["Whatever has over nine atoms other than H is in a wider cell than the rest. Each energy is taken against its own cell's clean slab."], "run_times": ["a search for a fragment's poses with the learned potential PET-MAD (131 atoms): 904 s on 16 vCPUs (AMD EPYC).", "a search for a step's saddles with the learned potential PET-MAD (131 atoms): 1,417 s on 16 vCPUs (Intel Xeon).", "rev-vdW-DF2 search for a saddle and its ends in our DFT code, with the learned potential PET-MAD choosing the steps (131 atoms): 671 s on 16 vCPUs (AMD EPYC).", "rev-vdW-DF2 relaxation of a slab in our DFT code (112 atoms): 51 s on 16 vCPUs (AMD EPYC).", "rev-vdW-DF2 single point on a slab in our DFT code, with a search for lower electronic states, 3 runs (112 to 131 atoms): 32 to 483 s each on 16 vCPUs (AMD EPYC).", "r²SCAN+rVV10 single point on a slab in our DFT code, with a search for lower electronic states, 2 runs (112 to 131 atoms): 232 to 257 s each on 16 vCPUs (AMD EPYC).", "optB88-vdW single point on a slab in our DFT code, with a search for lower electronic states, 2 runs (112 to 131 atoms): 64 to 225 s each on 16 vCPUs (AMD EPYC).", "RPBE single point on a slab in our DFT code, with a search for lower electronic states, 2 runs (112 to 131 atoms): 51 to 251 s each on 16 vCPUs (AMD EPYC, Intel Xeon).", "searches for saddles and their ends with a learned potential, and not DFT (131 atoms): 53 s on one shared H100.", "rev-vdW-DF2 force constants of an adsorbate by finite differences in our DFT code, 4 runs (131 atoms): 666 to 2,052 s each on 16 vCPUs (AMD EPYC, Intel Xeon)."]}